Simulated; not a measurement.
{"formula": "Mg4Pt2Au3", "space_group": "C2/m", "property": "electric field gradients and quadrupole couplings", "method": {"name": "r²SCAN", "program": "dft", "known_error": "These runs use's own PAW data, which differ from the ground state's."}, "notes": ["The gradients are for atoms at rest. Vzz is the tensor's principal value of largest size. A coupling is the size of eQVzz/h, for the isotope's tabulated quadrupole moment Q (Stone, IAEA, INDC(NDS)-0833, 2021). A site's number counts its element's sites in the structure's order.", "Spin–orbit coupling is left out, which can move the gradients at and beside Pt and Au. In our tests it moved some heavy elements' by next to nothing, and Bi's in Bi₂Se₃ by over half.", "We haven't compared a gradient at Pt with measurement, so the known error doesn't cover it."], "caution": "Some of these results are doubtful; see the notes after them.", "values": {"sites": {"Mg1": {"Vzz_1e21_V_per_m2": 0.79, "asymmetry": 0.62, "isotope": "25Mg", "quadrupole_coupling_size_MHz": 3.82, "highest_NQR_line_MHz": 1.08}, "Mg2": {"Vzz_1e21_V_per_m2": -0.86, "asymmetry": 0.26, "isotope": "25Mg", "quadrupole_coupling_size_MHz": 4.14, "highest_NQR_line_MHz": 1.22}, "Pt": {"Vzz_1e21_V_per_m2": 13.7, "asymmetry": 0.47}, "Au1": {"Vzz_1e21_V_per_m2": 23.2, "asymmetry": 0.18, "Vzz_axis": "at 48° to its shortest bond (to Mg)", "isotope": "197Au", "quadrupole_coupling_size_MHz": 307, "highest_NQR_line_MHz": 154}, "Au2": {"Vzz_1e21_V_per_m2": -9.92, "asymmetry": 0.78, "Vzz_axis": "at 33° to its shortest bond (to Mg)", "isotope": "197Au", "quadrupole_coupling_size_MHz": 131, "highest_NQR_line_MHz": 72.0}}}, "structure": {"cell": {"a": 8.599, "b": 4.115, "c": 8.612, "beta": 102.11}, "sites": [["Mg", "4i", 0.0163, 0, 0.3316], ["Mg", "4i", 0.3365, 0, 0.1105], ["Pt", "4i", 0.3265, 0, 0.7879], ["Au", "2a", 0, 0, 0], ["Au", "4i", 0.3375, 0, 0.4316]], "relaxed_in": "r²SCAN", "starting_structure": "a calculated one from the Alexandria database"}, "ground_state": {"method": "r²SCAN", "program": "dft", "energy_above_hull_meV_per_atom": 47, "magnetic_order": "none"}, "notes_on_the_results": {"notes": ["By Löwdin's projections in the DFT code, Au1's d orbitals hold 9.78 electrons, and dxy + dx²−y² − (dxz + dyz)/2 − dz² is −0.03, with z along the axis of Vzz; Au2's d orbitals hold 9.80 electrons, and dxy + dx²−y² − (dxz + dyz)/2 − dz² is +0.01, with z along the axis of Vzz. These counts move charge from anions to cations, so they compare only between sites with like neighbours, and to about 0.03 electron. A positive imbalance makes Vzz more positive, but uneven p orbitals, which aren't counted, often outweigh it.", "The gradient at Pt is what is left of large parts that cancel.", "The gradient at Au1 and Au2 is less sure than the known error says. Those of linear gold(I) were 11 to 38% too small, and those of square-planar gold(III) up to 1.9 mm/s off, most of all where the measured one is near zero.", "At Mg1, Mg2 and Pt, a coarser mesh of k-points may change the gradient by up to a quarter, or by 0.04 × 10²¹ V/m² where it is small."]}, "run_times": {"this_property": ["r²SCAN single point with electric field gradients (9 atoms, 2,560 k-points): 1.7 min on 16 vCPUs (Intel Xeon).", "r²SCAN single point with electric field gradients on a coarser k-mesh as a check (9 atoms, 1,296 k-points): 3.1 min on 4 vCPUs (Intel Xeon).", "r²SCAN single point (9 atoms, 576 k-points): 12 s on 16 vCPUs (AMD EPYC).", "Together these used 43 vCPU-minutes."]}}